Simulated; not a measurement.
{"formula": "Ba2AsSe3Br", "space_group": "Pnma", "property": "point defect", "of": {"defect": "N on Se's site", "site": ["Se", "8d", 0.209, 0.0017, 0.4175]}, "method": {"name": "r²SCAN+rVV10 supercell at one k-point, searched from several starting structures in PBEsol, corrected for its size, and set against HSE06's band edges", "program": "VASP 6.6.1, with our DFT code for the band edges and the permittivity, and pydefect 0.10.1 for the correction", "known_error": "Twenty-four acceptors' levels were 0.26 eV from measured ones on average, and mostly too deep; formation energies were 0.5 eV off for Schottky and Frenkel pairs, nearly all in halides, and a like calculation of neutral oxygen vacancies was 0.8 eV off."}, "notes": ["Charges from +1 to −1 were calculated, in a supercell of 56 atoms whose images lie 12.3 Å apart. There, at one mean-value k-point, away from Γ, VASP relaxed eleven defect structures with PBEsol, and then, with r²SCAN+rVV10, the best at each charge that the defect held. A relaxation stops, often at its first step in the second functional, once it is predicted to gain under 4 meV more in the first or 8 meV in the second, and that gain is counted. One that runs out of steps may have up to 50 meV left. The size correction (after Kumagai and Oba) uses a static permittivity of 9 to 25 by axis. Of two sites it is on the one that is lowest at a charge of −1, by 0.01 eV in PBEsol. Its other charges were started only there, and on another site its levels may differ.", "Br₂ and N₂ are taken as no richer than at 1000 K and 1 bar, and all else is at 0 K.", "The remaining notes are on the crystal's structure and ground state.", "The gap in r²SCAN+rVV10 is typically 20 to 30% too narrow, by our tests."], "values": {"host_band_gap_eV": 2.59, "stable_charges": [1, 0, -1], "transition_levels": [{"charges": "+1/0", "above_valence_band_eV": 0.11, "below_conduction_band_eV": 2.48}, {"charges": "0/-1", "above_valence_band_eV": 0.94, "below_conduction_band_eV": 1.65}], "formation_energy_with_fermi_level_at_valence_band_top_eV": {"+1": 3.31, "0": 3.43, "-1": 4.37}, "formation_energy_with_fermi_level_in_mid_gap_eV": 3.08, "growth_for_these_energies": {"favours_the_defect": "most", "chemical_potentials_from_elements_at_0_K_eV": {"N": -1.03, "Se": -0.52}, "in_equilibrium_with": ["elemental As", "N₂ gas at 1000 K and 1 bar", "solid BaBr₂ from the Materials Project", "solid BaSe from the Materials Project"]}, "unpaired_electrons": {"+1": 0, "0": 1, "-1": 0}, "capture_of_a_carrier": {"charge_before": 0, "captures": "electron", "zero_phonon_line_eV": 1.65, "relaxation_energy_eV": 0.47, "mean_phonon_energy_meV": 21, "huang_rhys_factor": 22.7, "classical_barrier_to_nonradiative_capture_eV": 0.73, "emission_peak_if_radiative_eV": 1.18, "emission_width_at_300_K_eV": 0.38}}, "structure": {"cell": {"a": 12.281, "b": 7.091, "c": 9.993}, "sites": [["Ba", "4c", 0.1291, 0.25, 0.1421], ["Ba", "4c", 0.1592, 0.25, 0.6901], ["As", "4c", 0.4117, 0.25, 0.9715], ["Se", "4c", 0.395, 0.25, 0.2089], ["Se", "8d", 0.209, 0.0017, 0.4175], ["Br", "4c", 0.4479, 0.25, 0.6081]], "relaxed_in": "r²SCAN+rVV10", "starting_structure": "a calculated one from the Open Quantum Materials Database"}, "ground_state": {"method": "r²SCAN+rVV10", "program": "our DFT code", "energy_above_hull_meV_per_atom": 0, "magnetic_order": "none"}, "notes_on_the_results": {"notes": ["Aligned by the mean electrostatic potential, HSE06's valence-band top lies 0.31 eV below r²SCAN+rVV10's, and its conduction-band bottom 0.24 eV above r²SCAN+rVV10's, whose gap is 2.04 eV with the supercell's settings. Unless it is said below, a deep level stays put while those edges move, so its depth changes by that edge's shift.", "At a charge of −1, it has 1 As at 1.75 Å and 2 Ba at 2.85 to 2.97 Å, where Se had 1 As at 2.38 Å and 2 Ba at 3.31 Å, and lies 0.6 Å off the site. At a charge of 0, with one unpaired electron and 62% of the atoms' spin on one N, it has 1 As at 1.76 Å and 2 Ba at 3.03 to 3.09 Å, where Se had 1 As at 2.38 Å and 2 Ba at 3.31 Å, and lies 0.6 Å off the site. At a charge of +1, it has 1 As at 1.71 Å and 2 Ba at 3.05 to 3.13 Å, where Se had 1 As at 2.38 Å and 2 Ba at 3.31 Å, and lies 0.6 Å off the site, and one As atom has moved 0.7 Å towards the defect's site.", "At a charge of 0 the defect can capture an electron from the conduction-band bottom, which frees 1.65 eV. The atoms then move, by 5.6 amu^½ Å in mass-weighted distance, and give 0.47 eV to phonons, so the emission peaks at 1.18 eV. Of that relaxation, 0.18 eV is the correction for the cell's size, mostly for the ions' polarisation beyond it. The motion and its forces are only those within the cell. By the forces that set off that motion, the phonons' mean energy is 21 meV, and so the Huang–Rhys factor is 23. That makes the band 0.23 eV wide at half its height in the cold, and 0.38 eV at 300 K. The two states' parabolas cross 0.73 eV up, which is the classical barrier to capture without light. Any error in HSE06's gap passes into these energies. Stiff modes rule the phonons' mean energy, so the Huang–Rhys factor is a lower bound. In our tests in GaN, this method's emission peaks were 0.15 to 0.9 eV too low.", "The level (+1/0) lies inside r²SCAN's own valence band, and would leave the gap if it moved with that edge to HSE06's. The level (+1/0) lies so near the valence-band top that the charge +1 may not be stable. Only the nearest neighbours are listed, so longer bonds may be left out. HSE06 often makes so wide a gap too narrow, by a few tenths of an eV or, in the widest, by over 2 eV, so levels may lie further from one edge or both than is given, and one just inside the true gap may be missed. The edges' error also passes into the formation energies of charged states, and of those with a shallow or localised carrier."]}, "run_times": {"this_property": ["Our DFT code, r²SCAN single point (28 atoms, 12 k-points): 19 s on 4 vCPUs (Intel Xeon).", "Our DFT code, r²SCAN single point (28 atoms, 54 k-points): 11 s on 16 vCPUs (AMD EPYC).", "Our DFT code, r²SCAN single point with band energies, 3 runs (28 atoms): from 14 s (24 k-points, bands at 4 k-points) to 52 s (12 k-points, bands at 49 k-points) on 16 vCPUs (Intel Xeon), summing to 99 s.", "Our DFT code, HSE06 single point with band energies (28 atoms, 12 k-points, bands at 3 k-points): 6.1 min on 32 vCPUs (Intel Xeon).", "Our DFT code, r²SCAN DFPT Γ-point phonons, permittivity and Born charges with their ground state (28 atoms, 24 k-points, 72-point k-mesh for the density and further k-points of its own for the field's response): 9.6 min on 16 vCPUs (Intel Xeon).", "Our DFT code, r²SCAN DFPT Γ-point phonons with their ground state (28 atoms, 72 k-points): 7.7 min on 16 vCPUs (Intel Xeon).", "pydefect, finite-size charge corrections, 11 runs: 2 to 3 s each on 4 vCPUs, summing to 25 s.", "Its runs, timed or not, include those on the perfect crystal, and any on an element, but not those behind its hull of competing phases."]}}